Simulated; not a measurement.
{"formula": "InN", "crystal": "InN", "space_group": "P6_3mc", "property": "how much a point defect lowers the lattice thermal conductivity", "of": {"defect": "Sn on In's site", "site": "2b (0.3333, 0.6667, -0.0022)", "charge": 1, "unpaired_electrons": 0, "guest's_distance_from_that_site_in_r²SCAN_Å": 0.0, "masses_amu": {"Sn": 118.7, "In": 114.8}, "1e20_per_cm3_as_percent_of_the_atoms": 0.16}, "series": ["Defects on In's site in InN, at a charge of +1, as scatterers of heat", "Sn on In's site in InN, at each charge, as a scatterer of heat", "Sn on In's site in different crystals, at a charge of +1, as a scatterer of heat"], "method": {"programs": "VASP 6.6.1 for the forces, phono3py 4.13 for three-phonon scattering and the Boltzmann equation, FourPhonon 1.3 for four-phonon scattering, and our own scripts for the sum over the three lowest branches, isotope scattering (by Tamura's formula), relaxations, force constants and T-matrix", "steps": ["The defect's spin and starting structure were taken from a separate search of ours in VASP, among several structures. By that search's energies in r²SCAN, set against HSE06's band edges, this is its stable charge for Fermi levels from 0 to 0.67 eV above the valence-band top, in a gap of 0.68 eV.", "It was relaxed in r²SCAN in supercells of 72 and 192 sites, and from r²SCAN's structure in HSE06 and in PBEsol in 72, each at that method's own lattice constants, in a uniform background charge. Since one k-point can distort a defect in the small supercell, r²SCAN relaxed it there with 3 symmetric ones, and the force that one alone then leaves was taken out of the other two methods' relaxations. Its distances and stretching constants are given for the large supercell in r²SCAN, and for the small one in the other two.", "In each of those, force constants were calculated for the guest and its first neighbours, and for any far-moved or spin-bearing atoms and their neighbours, by moves of ±0.02 Å, with symmetry used for equivalent atoms. In r²SCAN's small supercell that was done for the nearest 18 atoms, out to about the second neighbours, and every method takes the outer ones' part from there. HSE06 and PBEsol take the change from the small supercell to the large one from r²SCAN. Further out, to about 10 Å, the change in the force constants comes from the defect's strain and the pure crystal's third-order constants.", "Each phonon's rate of scattering is the T-matrix's, which holds to all orders for one defect in an endless crystal (after Mingo and others, 2010). It's averaged over the defect's orientations, multiplied by the concentration, and added to the phonon's other rates. A rate that is given for a frequency is a weighted mean over the phonons within about 12% of it, each scaled to it as the fourth power (or within about 20% and as the square, for the pure crystal's). So near a sharp resonance it can be far from the rate at that very frequency. Mass and bonds interfere, so their separate parts don't add up to the whole. A resonance here is a frequency at which one scattering channel's phase shift rises through an odd multiple of π/2, where that channel scatters as strongly as it can. It may be sharp or very broad, and is counted only if the shift goes on by at least 0.1π before it falls back. The shifts are found with the crystal's spectrum smoothed over about 0.2% of its highest frequency, so a resonance that needs a sharper feature of that spectrum, such as a flat band's edge, isn't counted. In 200 tests on coarser grids of frequencies and wavevectors, 96% gave the same result within 3%. In the others the lowest resonance moved by up to 60%, or was found on only one grid.", "The pure crystal was relaxed in each method, at 0 K and with no thermal expansion. HSE06's was relaxed in r²SCAN with the hybrid's change in the forces and stress added, as found in a supercell of 72 atoms.", "Its harmonic force constants come from moving each atom by ±0.02 Å, in r²SCAN in a supercell of 192 atoms. HSE06's and PBEsol's are those, plus the method's own difference from r²SCAN in 72 atoms. Each supercell has one k-point, away from Γ, and a cutoff of 420 eV. The dipoles' long-range part has VASP's Born charges in PBEsol, and the electronic permittivity in HSE06 from our DFT code. It's multiplied by 1.08 in HSE06 and 0.89 in PBEsol, as fitted to their distant force constants.", "Its third- and fourth-order constants were fitted to the forces in small, randomly shaken supercells, in r²SCAN and in PBEsol. HSE06 has no fit of its own. It takes r²SCAN's, with the third order multiplied by 1.02, the ratio of the two methods' cubic forces in one shaken supercell.", "The conductivity is the lattice's alone, with three-phonon, four-phonon and natural isotope scattering, and is a mean over directions unless one is named. Relaxation times were summed over a mesh of 10,625 wavevectors, except in the three lowest branches, which our own script summed over 6,000 distinct ones that crowd towards Γ. There the three- and four-phonon rates are interpolated, with the three-phonon ones near Γ calculated on meshes two and four times as fine. For longer waves than were calculated, both are taken to fall as the square of the frequency. What the full solution of the Boltzmann equation adds to the relaxation times' result was taken from a mesh of 2,025 wavevectors, and the tunnelling between branches was added."], "known_error": "This method missed our pass mark against measurements at 300 K. For 11 impurities that give few free carriers, r²SCAN's added thermal resistivity is typically off by a factor of 1.6, either way, where the mark was 1.5. The worst three are off by 2.5 to 3, and the conductivity itself typically by 22%. Of 21 pairs of their samples that differ clearly, 15 are in the right order. A twelfth impurity gave no result. It's much worse for dopants that give free carriers. For five in Si, 3C-SiC and GaN, the measured added resistivity is typically four times r²SCAN's, and can be far more, probably because the carriers' own scattering is left out. So these values aren't those of a crystal with that many free carriers. The change in the force constants is cut off beyond the nearest atoms, in every method alike. Against r²SCAN's own forces for a frozen sound wave, on ten dopants, that put the bonds' part of the scattering off by about 10% in the middle of the acoustic band, and by a typical factor of 1.5 (2.7 at worst) at the lowest frequencies tested, either way. Against published calculations of 12 defects, r²SCAN's added resistivity is within 40% for nine. For three shallow dopants it's about two to four times smaller than theirs, which we haven't explained."}, "results": {"r²SCAN": {"mean_conductivity_at_300_K_without_free_carriers_W_per_m_K": {"pure": 114, "1e17 per cm³": 114, "1e18 per cm³": 113, "1e19 per cm³": 111, "1e20 per cm³": 93.6, "1e21 per cm³": 51.3}, "defects_per_cm3_that_lower_it_by": {"a tenth": 4.7e+19, "half": 7.5e+20}, "with_1e20_defects_per_cm3": {"fall_at_300_K_percent": 18, "added_thermal_resistivity_at_300_K_m_K_per_kW": 1.9, "conductivity_at_300_K_with_part_of_the_scattering_W_per_m_K": {"the change of mass alone": 113, "the change of the bonds alone": 91.8}, "other_conductivities_W_per_m_K": {"across c, at 300 K": {"pure": 111, "with_defects": 91.1}, "along c, at 300 K": {"pure": 120, "with_defects": 98.6}, "at 200 K": {"pure": 196, "with_defects": 148}, "at 400 K": {"pure": 78.2, "with_defects": 67.7}, "at 600 K": {"pure": 46.4, "with_defects": 42.5}, "with boundaries that limit free paths to 20 nm, at 300 K": {"pure": 12.7, "with_defects": 11.8}, "with boundaries that limit free paths to 100 nm, at 300 K": {"pure": 35.3, "with_defects": 31.1}, "with boundaries that limit free paths to 1000 nm, at 300 K": {"pure": 80.0, "with_defects": 65.4}}, "below_which_half_of_the_heat_is_carried_by_relaxation_times_at_300_K": {"frequency_THz": {"pure": 2.7}, "free_path_nm": {"pure": 260}}, "mean_scattering_rates_of_phonons_at_300_K_per_ns": {"0.5 THz": {"by_the_defects": 0.0034, "by_their_mass_alone": 2.3e-05, "by_their_bonds_alone": 0.0033, "in_the_pure_crystal": 1.4}, "1 THz": {"by_the_defects": 0.052, "by_their_mass_alone": 0.00039, "by_their_bonds_alone": 0.052, "in_the_pure_crystal": 3.0}, "1.5 THz": {"by_the_defects": 0.25, "by_their_mass_alone": 0.0023, "by_their_bonds_alone": 0.25, "in_the_pure_crystal": 5.3}, "2 THz": {"by_the_defects": 0.83, "by_their_mass_alone": 0.0092, "by_their_bonds_alone": 0.86, "in_the_pure_crystal": 11}, "3 THz": {"by_the_defects": 6.9, "by_their_mass_alone": 0.1, "by_their_bonds_alone": 7.6, "in_the_pure_crystal": 38}, "4 THz": {"by_the_defects": 8.8, "by_their_mass_alone": 0.12, "by_their_bonds_alone": 10, "in_the_pure_crystal": 25}}}, "lowest_resonance": "none up to 5.7 THz, below which over 90% of the pure crystal's heat is carried", "the_guest's_neighbours": [{"to": "4 N", "distance_Å": 2.09, "stretching_constant_eV_per_Å2": 9.6}], "In's_neighbours_in_the_pure_crystal": [{"to": "3 N", "distance_Å": 2.16, "stretching_constant_eV_per_Å2": 7.0}, {"to": "1 N", "distance_Å": 2.17, "stretching_constant_eV_per_Å2": 6.5}], "principal_stiffnesses_against_moving_that_atom_alone_eV_per_Å2": {"Sn": [20.0, 20.9, 20.9], "In in the pure crystal": [13.9, 14.7, 14.7]}}, "HSE06": {"mean_conductivity_at_300_K_without_free_carriers_W_per_m_K": {"pure": 128, "1e17 per cm³": 128, "1e18 per cm³": 127, "1e19 per cm³": 124, "1e20 per cm³": 104, "1e21 per cm³": 57.6}, "defects_per_cm3_that_lower_it_by": {"a tenth": 4.2e+19, "half": 7.4e+20}, "with_1e20_defects_per_cm3": {"fall_at_300_K_percent": 19, "added_thermal_resistivity_at_300_K_m_K_per_kW": 1.8, "conductivity_at_300_K_with_part_of_the_scattering_W_per_m_K": {"the change of mass alone": 127, "the change of the bonds alone": 102}, "other_conductivities_W_per_m_K": {"across c, at 300 K": {"pure": 126, "with_defects": 102}, "along c, at 300 K": {"pure": 132, "with_defects": 108}, "at 200 K": {"pure": 221, "with_defects": 164}, "at 400 K": {"pure": 87.6, "with_defects": 75.2}, "at 600 K": {"pure": 52.0, "with_defects": 47.4}, "with boundaries that limit free paths to 20 nm, at 300 K": {"pure": 13.3, "with_defects": 12.3}, "with boundaries that limit free paths to 100 nm, at 300 K": {"pure": 37.6, "with_defects": 32.8}, "with boundaries that limit free paths to 1000 nm, at 300 K": {"pure": 87.7, "with_defects": 70.6}}, "below_which_half_of_the_heat_is_carried_by_relaxation_times_at_300_K": {"frequency_THz": {"pure": 2.8}, "free_path_nm": {"pure": 280}}, "mean_scattering_rates_of_phonons_at_300_K_per_ns": {"0.5 THz": {"by_the_defects": 0.0025, "by_their_mass_alone": 2.1e-05, "by_their_bonds_alone": 0.0025, "in_the_pure_crystal": 1.1}, "1 THz": {"by_the_defects": 0.039, "by_their_mass_alone": 0.00035, "by_their_bonds_alone": 0.04, "in_the_pure_crystal": 2.6}, "1.5 THz": {"by_the_defects": 0.19, "by_their_mass_alone": 0.002, "by_their_bonds_alone": 0.2, "in_the_pure_crystal": 4.8}, "2 THz": {"by_the_defects": 0.63, "by_their_mass_alone": 0.0078, "by_their_bonds_alone": 0.66, "in_the_pure_crystal": 9.6}, "3 THz": {"by_the_defects": 6.3, "by_their_mass_alone": 0.11, "by_their_bonds_alone": 6.9, "in_the_pure_crystal": 38}, "4 THz": {"by_the_defects": 8.7, "by_their_mass_alone": 0.13, "by_their_bonds_alone": 10, "in_the_pure_crystal": 25}}}, "lowest_resonance": "none up to 5.9 THz, below which over 90% of the pure crystal's heat is carried", "the_guest's_neighbours": [{"to": "4 N", "distance_Å": 2.08, "stretching_constant_eV_per_Å2": 9.6}], "In's_neighbours_in_the_pure_crystal": [{"to": "4 N", "distance_Å": 2.16, "stretching_constant_eV_per_Å2": 6.9}], "principal_stiffnesses_against_moving_that_atom_alone_eV_per_Å2": {"Sn": [20.6, 21.5, 21.5], "In in the pure crystal": [14.2, 15.1, 15.1]}}, "PBEsol": {"mean_conductivity_at_300_K_without_free_carriers_W_per_m_K": {"pure": 109, "1e17 per cm³": 109, "1e18 per cm³": 108, "1e19 per cm³": 106, "1e20 per cm³": 90.7, "1e21 per cm³": 50.7}, "defects_per_cm3_that_lower_it_by": {"a tenth": 5.1e+19, "half": 8.2e+20}, "with_1e20_defects_per_cm3": {"fall_at_300_K_percent": 17, "added_thermal_resistivity_at_300_K_m_K_per_kW": 1.8, "conductivity_at_300_K_with_part_of_the_scattering_W_per_m_K": {"the change of mass alone": 108, "the change of the bonds alone": 89.0}, "other_conductivities_W_per_m_K": {"across c, at 300 K": {"pure": 106, "with_defects": 88.2}, "along c, at 300 K": {"pure": 115, "with_defects": 95.6}, "at 200 K": {"pure": 188, "with_defects": 144}, "at 400 K": {"pure": 74.4, "with_defects": 65.2}, "at 600 K": {"pure": 43.9, "with_defects": 40.6}, "with boundaries that limit free paths to 20 nm, at 300 K": {"pure": 12.3, "with_defects": 11.4}, "with boundaries that limit free paths to 100 nm, at 300 K": {"pure": 33.9, "with_defects": 30.1}, "with boundaries that limit free paths to 1000 nm, at 300 K": {"pure": 76.4, "with_defects": 63.5}}, "below_which_half_of_the_heat_is_carried_by_relaxation_times_at_300_K": {"frequency_THz": {"pure": 2.6}, "free_path_nm": {"pure": 280}}, "mean_scattering_rates_of_phonons_at_300_K_per_ns": {"0.5 THz": {"by_the_defects": 0.0033, "by_their_mass_alone": 2.5e-05, "by_their_bonds_alone": 0.0033, "in_the_pure_crystal": 1.4}, "1 THz": {"by_the_defects": 0.052, "by_their_mass_alone": 0.00042, "by_their_bonds_alone": 0.052, "in_the_pure_crystal": 3.1}, "1.5 THz": {"by_the_defects": 0.25, "by_their_mass_alone": 0.0025, "by_their_bonds_alone": 0.26, "in_the_pure_crystal": 5.5}, "2 THz": {"by_the_defects": 0.88, "by_their_mass_alone": 0.01, "by_their_bonds_alone": 0.91, "in_the_pure_crystal": 11}, "3 THz": {"by_the_defects": 6.1, "by_their_mass_alone": 0.096, "by_their_bonds_alone": 6.8, "in_the_pure_crystal": 37}, "4 THz": {"by_the_defects": 8.0, "by_their_mass_alone": 0.11, "by_their_bonds_alone": 9.5, "in_the_pure_crystal": 23}}}, "lowest_resonance": "none up to 5.5 THz, below which over 90% of the pure crystal's heat is carried", "the_guest's_neighbours": [{"to": "4 N", "distance_Å": 2.09, "stretching_constant_eV_per_Å2": 9.1}], "In's_neighbours_in_the_pure_crystal": [{"to": "4 N", "distance_Å": 2.16, "stretching_constant_eV_per_Å2": 6.8}], "principal_stiffnesses_against_moving_that_atom_alone_eV_per_Å2": {"Sn": [19.0, 19.8, 19.8], "In in the pure crystal": [13.5, 14.2, 14.2]}}}, "agreement": "At 300 K, 1e20 of these defects per cm³ lower the mean conductivity by 18% in r²SCAN, 19% in HSE06 and 17% in PBEsol. So the methods agree closely on the added resistivity, whose largest value is 1.05 times the smallest. Beside that of the In that it replaces, the guest's mean stiffness is 43% higher in r²SCAN, 43% higher in HSE06 and 40% higher in PBEsol. In every method the change of the bonds alone scatters more than that of mass. None of them has a resonance in the range that was searched.", "structure": {"host": {"cell_in_Å": {"r²SCAN": {"a": 3.552, "c": 5.729}, "HSE06": {"a": 3.541, "c": 5.712}, "PBEsol": {"a": 3.538, "c": 5.716}}, "sites_in_r²SCAN": [["In", "2b", 0.3333, 0.6667, -0.0022], ["N", "2b", 0.3333, 0.6667, 0.3772]], "starting_structure": "a measured one from the Crystallography Open Database"}, "the_guest's_place_in_r²SCAN_as_fractions_of_the_cell": [0.334, 0.667, 0.998], "nearby_atoms_in_r²SCAN_in_Å_from_the_guest_with_x_along_a_and_y_in_the_plane_of_a_and_b": [["Sn", 0.0, 0.0, 0.0], ["N", 0.0, 0.0, 2.09], ["N", 1.71, -0.99, -0.67], ["N", 0.0, 1.98, -0.67], ["N", -1.71, -0.99, -0.67], ["In", 1.79, -1.04, 2.87], ["In", 0.0, 2.07, 2.87], ["In", 1.77, -1.03, -2.88], ["In", 0.0, 2.05, -2.88], ["In", -1.79, -1.03, 2.87], ["In", -1.78, -1.03, -2.88], ["N", 0.0, 0.0, -3.55], ["In", -1.79, 3.08, 0.01], ["In", 1.77, -3.09, 0.01], ["In", 3.56, 0.01, 0.01], ["In", 1.79, 3.08, 0.01], ["In", -3.56, 0.01, 0.01], ["In", -1.77, -3.09, 0.01]]}, "notes": {"on all the methods": ["These values are for this defect alone, spread at random, with no clusters or precipitates. The higher concentrations may be far more than the crystal can dissolve.", "A charged defect comes with free carriers or with other defects that balance its charge, and their own scattering is left out, as is any heat that carriers conduct. For a shallow dopant, the free carriers can scatter more than the dopant does.", "The charge's pull on the ions is included only within the supercell. In 16 tests in r²SCAN, carrying it on to 11 Å by Coulomb's law typically raised the added resistivity by about 10% (from −4 to +21%), so it's probably a little low here, unless other charges screen that pull. The rates at the lowest frequencies typically rose by half, and at most nearly threefold, while some others fell. In 56 more tests it moved the lowest resonance by over 10% in about a tenth, and at most by a factor of two.", "Spin–orbit coupling is left out.", "In r²SCAN, the added resistivity at 1e20 per cm³ changes by 1.5% without the finest mesh of wavevectors, by relaxation times, and by 2.6% if the second neighbours' own force constants come from the strain alone.", "The pure crystal's band gap closes, or nearly so, at Γ in PBEsol. The supercells' k-points avoid Γ, and have a gap.", "The pure crystal's own force constants and scattering rates were calculated once beforehand, in 780 core-hours, which the runs below leave out.", "VASP prints its BRMIX warning once in a charged cell's first, rough run, since that starts from neutral atoms' density. That one is harmless."]}, "run_times": ["r²SCAN relaxation in VASP, 2 runs (72 to 192 atoms): 899 to 2,265 s each on 32 vCPUs (AMD EPYC).", "r²SCAN relaxation in VASP (72 atoms): 128 s on 16 vCPUs (AMD EPYC).", "r²SCAN force constants in VASP, 3 runs (72 atoms): 783 to 2,712 s each on 16 vCPUs (AMD EPYC).", "the change in the force constants, and the supercell's stability, 4 runs: 1 to 3 s each on 4 vCPUs (AMD EPYC, Intel Xeon).", "r²SCAN force constants in VASP, 3 runs (192 atoms): 3,991 to 4,495 s each on 32 vCPUs (AMD EPYC).", "the T-matrix, and the Boltzmann equation in phono3py, 3 runs: 177 to 190 s each on 16 vCPUs (Intel Xeon).", "the scattering's phase shifts, for any resonances, 3 runs: 57 to 80 s each on 16 vCPUs (AMD EPYC, Intel Xeon).", "HSE06 relaxation in VASP (72 atoms): 949 s on 32 vCPUs (Intel Xeon).", "HSE06 force constants in VASP, 3 runs (72 atoms): 1,320 to 2,048 s each on 32 vCPUs (AMD EPYC, Intel Xeon).", "PBEsol relaxation in VASP (72 atoms): 164 s on 16 vCPUs (AMD EPYC).", "PBEsol force constants in VASP (72 atoms): 1,069 s on 16 vCPUs (AMD EPYC)."]}